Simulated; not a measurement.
{"formula": "LiCaBi", "space_group": "P-62m", "property": "electric field gradients and quadrupole couplings", "method": {"name": "r²SCAN+rVV10", "program": "dft", "known_error": "In our tests on 74 crystals, 83 quadrupole couplings of various elements lay typically 10% from the measured ones, and within 25% four times in five, though small ones can be far off."}, "notes": ["The gradients are for atoms at rest. Vzz is the tensor's principal value of largest size. A coupling is the size of eQVzz/h, for the isotope's tabulated quadrupole moment Q (Stone, IAEA, INDC(NDS)-0833, 2021, and for Bi arXiv:2503.19488). A site's number counts its element's sites in the structure's order. The gradients are calculated with harder PAW data than usual, which can change the gradients at elements other than Bi by about a tenth.", "Spin–orbit coupling is left out, which can move the gradients at and beside Bi. In our tests it moved some heavy elements' by next to nothing, and Bi's in Bi₂Se₃ by over half.", "The remaining notes are on the crystal's structure and ground state.", "The ground state's two gaps alone don't show whether spin–orbit coupling has inverted the bands.", "Without spin–orbit coupling, the gap in r²SCAN+rVV10 of a compound of Pb, Bi or Po can be far wider than the real one, as it is in PbTe and Bi₂Te₃.", "With spin–orbit coupling a gap in r²SCAN+rVV10 is usually too narrow, unless the bands are inverted, so it needn't be nearer the real one than the gap without."], "caution": "The crystal's structure or ground state is in some doubt; see the notes after the results.", "structure": {"cell": {"a": 7.661, "c": 4.626}, "sites": [["Li", "3f", 0.2365, 0, 0], ["Ca", "3g", 0.5748, 0, 0.5], ["Bi", "1b", 0, 0, 0.5], ["Bi", "2c", "1/3", "2/3", 0]], "relaxed_in": "r²SCAN+rVV10", "starting_structure": "a calculated one from the Open Quantum Materials Database"}, "values": {"sites": {"Li": {"Vzz_1e21_V_per_m2": -0.025, "asymmetry": 0.47, "isotope": "7Li", "quadrupole_coupling_size_MHz": 0.024, "highest_NQR_line_MHz": 0.012}, "Ca": {"Vzz_1e21_V_per_m2": 1.85, "asymmetry": 0.12, "isotope": "43Ca", "quadrupole_coupling_size_MHz": 1.83, "highest_NQR_line_MHz": 0.391}, "Bi1": {"Vzz_1e21_V_per_m2": -9.04, "asymmetry": 0.0, "Vzz_axis": "along c", "isotope": "209Bi", "quadrupole_coupling_size_MHz": 92.2, "highest_NQR_line_MHz": 15.4}, "Bi2": {"Vzz_1e21_V_per_m2": -7.66, "asymmetry": 0.0, "Vzz_axis": "along c", "isotope": "209Bi", "quadrupole_coupling_size_MHz": 78.2, "highest_NQR_line_MHz": 13.0}}}, "ground_state": {"method": "r²SCAN+rVV10", "program": "dft", "energy_above_hull_meV_per_atom": 6, "magnetic_order": "none"}, "notes_on_the_results": {"notes": ["By Löwdin's projections, Bi1's p orbital along the axis of Vzz holds 1.57 electrons, and the two across it 1.49 each on average; Bi2's p orbital along the axis of Vzz holds 1.45 electrons, and the two across it 1.47 each on average. These counts move charge from anions to cations, so they compare only between sites with like neighbours, and to about 0.03 electron. In our tests an imbalance of under 0.2 electron followed the gradient poorly.", "The remaining notes are on the crystal's structure and ground state.", "The crystal lies 6 meV per atom above another structure of this formula, one from the Materials Project in space group Pnma."]}, "run_times": {"this_property": ["r²SCAN+rVV10 single point with electric field gradients (9 atoms, 200 k-points, 800 eV cutoff): 69 s on 4 vCPUs (Intel Xeon).", "r²SCAN+rVV10 single point (9 atoms, 200 k-points): 27 s on 4 vCPUs (Intel Xeon).", "Together these used 6.4 vCPU-minutes."]}}